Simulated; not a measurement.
{"formula": "Cu2Ga2SeS3", "space_group": "C2", "property": "point defect", "of": {"defect": "Cu vacancy"}, "method": {"name": "HSE06 supercell at one k-point, with the atoms held where r²SCAN left them after a search in PBEsol, and corrected for its size", "program": "VASP 6.6.1, with our DFT code for the band gap and the permittivities, and pydefect 0.10.1 for the correction", "known_error": "This sort of defect wasn't checked systematically, but donors' levels deeper than 0.1 eV were 0.3 eV from measured ones on average, and anion vacancies' 0.5 eV."}, "notes": ["Charges from +1 to −1 were calculated, in a supercell of 48 atoms whose images lie 10.0 Å apart. There, at one mean-value k-point, away from Γ, VASP relaxed six defect structures with PBEsol, and then, with r²SCAN, the best at each charge that the defect held. A relaxation stops, often at its first step in the second functional, once it is predicted to gain under 4 meV more in the first or 8 meV in the second, and that gain is counted. One that runs out of steps may have up to 50 meV left. The size correction (after Kumagai and Oba) uses a static permittivity of 9.9 to 10.7 by axis.", "A shallow level's depth isn't the hybrid's own, since the model takes its mass and permittivity from the study in r²SCAN.", "The remaining notes are on the crystal's structure and ground state.", "r²SCAN puts Cu's and Ag's filled d levels too high, so such a compound's gap is typically 0.6 to 1.1 eV too narrow, and can close."], "caution": "Some of these results are doubtful; see the notes after them.", "values": {"host_band_gap_eV": 1.93, "stable_charges": [0, -1], "transition_levels": [{"charges": "0/-1", "above_valence_band_eV": 0.07, "below_conduction_band_eV": 1.86, "kind": "shallow acceptor"}]}, "structure": {"cell": {"a": 11.926, "b": 5.38, "c": 5.397, "beta": 116.67}, "sites": [["Cu", "4c", 0.1324, 0, 0.8679], ["Ga", "4c", 0.1267, 0.4804, 0.3825], ["Se", "2a", 0, 0.7444, 0], ["S", "2b", 0, 0.2353, 0.5], ["S", "4c", 0.2498, 0.2355, 0.2522]], "relaxed_in": "r²SCAN", "starting_structure": "a calculated one from the Open Quantum Materials Database"}, "ground_state": {"method": "r²SCAN", "program": "our DFT code", "energy_above_hull_meV_per_atom": 5, "magnetic_order": "none"}, "notes_on_the_results": {"notes": ["VASP then ran HSE06 on two of the defect's structures and on the perfect cell, with the atoms held. Those are the states that were stable in r²SCAN or might become so, and the hybrid hasn't tested any other charge. The valence-band top is the perfect cell's highest level, moved by r²SCAN's step from its k-point to the true top, and the gap of 1.9 eV is HSE06's by our DFT code.", "As the Fermi level rises through the gap, the defect's charge goes from 0 to −1. (0/−1) is shallow: no deeper state of its hole was found, and a hydrogen-like model with a calculated band mass of 0.53 free-electron masses binds it by roughly 0.069 eV. No positive state was found to be stable in the gap.", "Counting from the valence-band top, the study from r²SCAN's energies, in the same gap, has (0/−1) shallow, about 0.069 eV from the valence-band top by a hydrogen-like model.", "At a charge of −1, its 3 nearest S (at first 2.29 Å away) move about 0.05 Å inwards, and its nearest Se (at first 2.43 Å away) moves about 0.15 Å inwards.", "In HSE06 some of the charge is in a band at a charge of 0, so that state is left out.", "These further numbers aren't settled. A state at a charge of 0 isn't counted, since some of the charge is in a band. If it is counted, then by HSE06's own states, at 0 and −1, (0/−1) lies 0.05 eV above the valence-band top. The energy of so spread a hole depends on the cell. At its one k-point, the perfect crystal's highest filled level lies 0.22 eV below the valence-band top, and the hole gains up to 0.14 eV by exchange with itself."]}, "run_times": {"this_property": ["Our DFT code, r²SCAN single point (8 atoms, 60 k-points): 6 s on 4 vCPUs (AMD EPYC).", "Our DFT code, HSE06 single point (8 atoms, 5×5×5 k-mesh): 72 s on 16 vCPUs (AMD EPYC).", "Our DFT code, r²SCAN single point with band energies (8 atoms, 128 k-points, bands at 4 k-points): 9 s on 4 vCPUs (AMD EPYC).", "Our DFT code, r²SCAN DFPT Γ-point phonons, permittivity and Born charges with their ground state (8 atoms, 128 k-points, 432-point k-mesh for the density and further k-points of its own for the field's response): 2.0 min on 16 vCPUs (AMD EPYC).", "pydefect, finite-size charge corrections, 6 runs: 2 s each on 4 vCPUs, summing to 12 s.", "Its runs, timed or not, include those on the perfect crystal, and the semilocal search for the defect's structures."]}}